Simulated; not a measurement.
{"formula": "AuAs3Te4", "space_group": "I4/mmm", "property": "Mössbauer parameters", "of": {"nucleus": "197Au"}, "method": {"name": "r²SCAN+rVV10", "program": "dft", "known_error": "Those of linear gold(I) were 11 to 38% too small, and those of square-planar gold(III) up to 1.9 mm/s off, most of all where the measured one is near zero."}, "notes": ["Spin–orbit coupling is left out, which can move the gradients at and beside Au and Te. In our tests it moved some heavy elements' by next to nothing, and Bi's in Bi₂Se₃ by over half."], "structure": {"cell": {"a": 5.827, "c": 11.642}, "sites": [["Au", "2a", 0, 0, 0], ["As", "2b", 0, 0, 0.5], ["As", "4d", 0, 0.5, 0.25], ["Te", "4c", 0, 0.5, 0], ["Te", "4e", 0, 0, 0.2479]], "relaxed_in": "r²SCAN+rVV10", "starting_structure": "a calculated one from the Alexandria database"}, "values": {"sites": {"Au": {"isomer_shift_mm_per_s": null, "quadrupole_splitting_mm_per_s": 0.09, "Vzz_1e21_V_per_m2": 0.86, "asymmetry": 0, "Vzz_axis": "along c (towards a neighbouring Te)"}}}, "ground_state": {"method": "r²SCAN+rVV10", "program": "dft", "energy_above_hull_meV_per_atom": 99, "magnetic_order": "none"}, "notes_on_the_results": {"notes": ["The parameters are for atoms at rest. Velocities are for the γ ray of 77.3 keV. The splitting has the sign of eQVzz, for the ground level's tabulated quadrupole moment Q of +547 mb (Stone, IAEA, INDC(NDS)-0833, 2021).", "At Au the isomer shift comes out as +1.02 mm/s.", "At Au, a coarser mesh of k-points changes the quadrupole splitting by 0.01 mm/s.", "By Löwdin's projections in the DFT code, Au's d orbitals hold 9.69 electrons, and dxy + dx²−y² − (dxz + dyz)/2 − dz² is 0.00, with z along the axis of Vzz. These counts move charge from anions to cations, so they compare only between sites with like neighbours, and to about 0.03 electron. A positive imbalance makes Vzz more positive, but uneven p orbitals, which aren't counted, often outweigh it.", "The isomer shift is against a source in Pt, from the density at the nucleus by a straight line that is fitted to the measured shifts of 12 sites. It misses those by nearly a fifth of their range, so the shift isn't given as a value."]}, "run_times": {"this_property": ["r²SCAN+rVV10 single point with electric field gradients (8 atoms, 2,025 k-points): 2.1 min on 4 vCPUs (Intel Xeon).", "r²SCAN+rVV10 single point with electric field gradients on a coarser k-mesh as a check (8 atoms, 972 k-points): 68 s on 4 vCPUs (Intel Xeon).", "r²SCAN+rVV10 single point (8 atoms, 432 k-points): 26 s on 4 vCPUs (AMD EPYC).", "Together these used 15 vCPU-minutes."]}}